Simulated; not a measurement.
{"conductor": "NiSi (MnP type)", "space_group": "Pnma (62)", "shape": "a free-standing (010) film", "atoms_in_the_bare_cut's_repeat": "Ni22Si22", "cover_on_the_upper_face": "N", "nominal_thickness_nm_at_r²SCAN's_lattice": 1.84, "series": ["The (010) films of NiSi (MnP type), with N on the upper face", "Covers on the 1.84 nm (010) film of NiSi (MnP type)"], "about": "The ballistic conductance counts the channels that are open along the current, with the atoms at rest. It's the most that this perfect periodic structure could pass, with ideal contacts, and isn't a resistivity: a real line conducts far less once it's longer than a mean free path, and roughness can scatter its surface's states most.", "method": "Plane-wave PAW DFT in VASP, in r²SCAN, PBEsol and RPBE, at 450 eV, with the datasets N, Si and Ni, about 13 Å of vacuum and no dipole correction. The structure is r²SCAN's, and in PBEsol and RPBE it's scaled evenly to that method's own bulk volume, without being relaxed again. The self-consistent run, which gives the work function, has a Gaussian smearing of 0.06 eV, and k-points that span 60 Å or more. In its fixed potential we took the bands and their slopes at 162 k-points in r²SCAN. Our own script then continued each level linearly across its cell of that mesh, found the chemical potential at 300 K, and averaged the number of open channels over the electrons' energies. The bulk's values are calculated likewise, along the same direction. The nominal thickness is that of a layer that holds the conductor's atoms at the bulk's mean volume for an atom. The adsorption energy is over the bare film and half of a molecule of N2, at 0 K and with no zero-point energy, so a negative one binds. 1 fΩ m² is 10⁻¹⁵ Ω m², and one quantum is 77.5 µS.", "structure_found_by": "It's a flat cut through the crystal. It keeps r²SCAN's bulk lattice along its plane, in the shortest repeat. PBEsol relaxed all its atoms, both as cut and from a shaken start with no symmetry. The shaken one ended no lower, to within 12 meV, so r²SCAN then relaxed the other. Longer repeats and other packings weren't searched, so it needn't be the lowest form, and a real film might reconstruct or break up. One N atom in each repeat was then set on the upper face at 6 places in turn, and the whole film was shaken and relaxed in PBEsol. Those ended up to 1.49 eV apart, and r²SCAN relaxed the lowest, in any symmetry that it nearly had and that cost it no energy. Other coverages, other orders and starts beneath the face weren't tried. The cover has one atom in each repeat of the bare film, or 3.5 per nm². It's perfectly ordered, so it changes the bands but scatters nothing. Its atoms lie 5.1 Å apart, in rows that are 5.6 Å apart and run at 0° to [100] and 90° to [001]. r²SCAN's relaxation has 0.1 eV of smearing, and k-points that span 40 Å or more. With those it also tried a start with parallel moments and one with mixed signs. No moment of 0.1 μB stayed that lowers the cell by 3 meV, so the final runs start with no spin.", "tests": "Our sums gave free electrons' exact conductance within 1% in one, two and three dimensions, but they can miscount at a node or a small gap, usually upwards, unless the mesh there is very fine. Several metals' bulk conductances are within about 1% of those that a second code, our DFT code, gave by another method, and CoSi's and CuAl2's within 3%. A finer mesh moved most tested bulks' by at most about 1%. In seven films, of Cu, Ru, Mo, NiAl, MoP, CoSi and NbAs, a cutoff of 600 eV, 5 Å more vacuum, denser k-points or a finer mesh for the bands moved r²SCAN's conductance by at most 1.1%, its excess energy by 0.4% and its work function by 0.03 eV (0.7%). ", "lab_check": "The conductance hasn't been checked against measurements. The work functions missed our check, on 24 clean faces of ten elements, in films of 1.5 nm or more, against Derry, Kern and Worth's recommended values (as arXiv:1902.07811 quotes them). On average r²SCAN's were 0.28 eV (5.9%) off, PBEsol's 0.20 eV (4.2%) and RPBE's 0.41 eV (8.7%), mostly too low, where our mark was 5%. Their changes between faces were 38 to 43% off, against a mark of 35%, though about 89% had the right sign.", "results": {"r²SCAN": {"ballistic_conductance_along": {"[100]": {"in_quanta_of_2e2_over_h_per_nm_of_width": 11.5, "per_area_of_the_cross_section_per_fOhm_m2": 0.484, "the_bulk's_per_fOhm_m2": 0.647, "over_the_bulk's": 0.748, "over_the_bare_film's": 0.793, "quanta_with_the_chemical_potential_shifted_by_eV": {"-0.2": 11.1, "-0.1": 11.1, "+0.1": 12.1, "+0.2": 12.8}, "conductivity_over_the_bulk's_if_all_states_had_one_lifetime": 0.544}, "[001]": {"in_quanta_of_2e2_over_h_per_nm_of_width": 7.93, "per_area_of_the_cross_section_per_fOhm_m2": 0.334, "the_bulk's_per_fOhm_m2": 0.502, "over_the_bulk's": 0.666, "over_the_bare_film's": 0.76, "quanta_with_the_chemical_potential_shifted_by_eV": {"-0.2": 8.03, "-0.1": 7.64, "+0.1": 7.79, "+0.2": 8.21}, "conductivity_over_the_bulk's_if_all_states_had_one_lifetime": 0.417}}, "density_of_states_at_the_chemical_potential_per_eV_and_atom_of_the_conductor": 0.282, "the_bulk's_density_of_states": 0.248, "mean_of_the_two_faces'_work_functions_eV": 4.75, "adsorption_energy_eV_per_atom": -1.16}, "PBEsol": {"lengths_scaled_by": 0.9976, "ballistic_conductance_along": {"[100]": {"in_quanta_of_2e2_over_h_per_nm_of_width": 11.6, "per_area_of_the_cross_section_per_fOhm_m2": 0.49, "the_bulk's_per_fOhm_m2": 0.654, "over_the_bulk's": 0.749, "over_the_bare_film's": 0.798, "quanta_with_the_chemical_potential_shifted_by_eV": {"-0.2": 11.3, "-0.1": 11.2, "+0.1": 12.1, "+0.2": 12.8}, "conductivity_over_the_bulk's_if_all_states_had_one_lifetime": 0.543}, "[001]": {"in_quanta_of_2e2_over_h_per_nm_of_width": 7.94, "per_area_of_the_cross_section_per_fOhm_m2": 0.336, "the_bulk's_per_fOhm_m2": 0.511, "over_the_bulk's": 0.657, "over_the_bare_film's": 0.727, "quanta_with_the_chemical_potential_shifted_by_eV": {"-0.2": 8.12, "-0.1": 7.66, "+0.1": 7.8, "+0.2": 8.37}, "conductivity_over_the_bulk's_if_all_states_had_one_lifetime": 0.411}}, "density_of_states_at_the_chemical_potential_per_eV_and_atom_of_the_conductor": 0.299, "the_bulk's_density_of_states": 0.258, "mean_of_the_two_faces'_work_functions_eV": 4.76, "adsorption_energy_eV_per_atom": -1.18}, "RPBE": {"lengths_scaled_by": 1.0158, "ballistic_conductance_along": {"[100]": {"in_quanta_of_2e2_over_h_per_nm_of_width": 11.3, "per_area_of_the_cross_section_per_fOhm_m2": 0.47, "the_bulk's_per_fOhm_m2": 0.637, "over_the_bulk's": 0.738, "over_the_bare_film's": 0.795, "quanta_with_the_chemical_potential_shifted_by_eV": {"-0.2": 11.1, "-0.1": 10.8, "+0.1": 11.9, "+0.2": 12.5}, "conductivity_over_the_bulk's_if_all_states_had_one_lifetime": 0.523}, "[001]": {"in_quanta_of_2e2_over_h_per_nm_of_width": 7.88, "per_area_of_the_cross_section_per_fOhm_m2": 0.327, "the_bulk's_per_fOhm_m2": 0.49, "over_the_bulk's": 0.668, "over_the_bare_film's": 0.778, "quanta_with_the_chemical_potential_shifted_by_eV": {"-0.2": 7.69, "-0.1": 7.27, "+0.1": 7.64, "+0.2": 8.27}, "conductivity_over_the_bulk's_if_all_states_had_one_lifetime": 0.416}}, "density_of_states_at_the_chemical_potential_per_eV_and_atom_of_the_conductor": 0.326, "the_bulk's_density_of_states": 0.276, "mean_of_the_two_faces'_work_functions_eV": 4.58, "adsorption_energy_eV_per_atom": -0.61}}, "agreement_on_the_conductance_per_area": {"[100]": {"range_across_methods_as_percent_of_their_mean": 4, "it_is": "below the bulk's in every method"}, "[001]": {"range_across_methods_as_percent_of_their_mean": 3, "it_is": "below the bulk's in every method"}}, "inside_the_film": {"about": "In r²SCAN. The shares of the conductance along [100] weigh each state by its projections on the atoms' spheres, which favour d orbitals.", "layers": 11, "spacings_of_the_top_layers_in_the_bulk_and_here_A": [[1.669, 1.63], [1.669, 1.663], [1.669, 1.666]], "the_cover": {"atoms_per_nm2": 3.5, "height_over_the_conductor's_highest_atom_A": 0.41, "bonds_within_1.25_times_its_shortest_A": {"Si": [1.73, 1.77], "Ni": [2.06]}, "percent_of_the_conductance": 0.7}, "percent_of_the_conductance_by_layer_from_the_top": [["Ni2Si2", 7.3], ["Ni2Si2", 7.7], ["Ni2Si2", 8.1], ["Ni2Si2", 8.4], ["Ni2Si2", 9.0], ["Ni2Si2", 9.6], ["Ni2Si2", 9.3], ["Ni2Si2", 9.1], ["Ni2Si2", 9.0], ["Ni2Si2", 9.4], ["Ni2Si2", 12.5]]}, "structure_in_r²SCAN": {"repeat_A": [[5.1166, 0.0, 0.0], [0.0, 5.5713, 0.0]], "currents'_directions": {"[100]": [1.0, 0.0, 0.0], "[001]": [0.0, -1.0, 0.0]}, "atoms_A": [["Si", 3.452, -2.398, 7.585], ["Si", 0.885, -0.373, 7.59], ["Ni", 2.618, 1.061, 7.664], ["Ni", 0.059, -3.833, 7.665], ["Si", 4.18, 0.466, 9.193], ["Si", 1.622, -3.239, 9.19], ["Ni", 5.074, -1.713, 9.206], ["Ni", 2.515, -1.061, 9.192], ["Si", 3.466, -2.32, 10.853], ["Si", 0.914, -0.451, 10.853], ["Ni", 2.594, 1.058, 10.88], ["Ni", 0.034, -3.831, 10.883], ["Si", 4.193, 0.457, 12.526], ["Si", 1.641, -3.234, 12.529], ["Ni", 5.066, -1.729, 12.525], ["Ni", 2.507, -1.047, 12.533], ["Si", 3.467, -2.322, 14.191], ["Si", 0.91, -0.458, 14.19], ["Ni", 2.592, 1.054, 14.192], ["Ni", 0.034, -3.834, 14.178], ["Si", 4.196, 0.466, 15.849], ["Si", 1.629, -3.251, 15.855], ["Ni", 5.071, -1.734, 15.85], ["Ni", 2.514, -1.053, 15.864], ["Si", 3.47, -2.335, 17.515], ["Si", 0.894, -0.461, 17.52], ["Ni", 2.59, 1.048, 17.518], ["Ni", 0.033, -3.839, 17.526], ["Si", 4.195, 0.45, 19.192], ["Si", 1.629, -3.242, 19.18], ["Ni", 5.063, -1.738, 19.191], ["Ni", 2.504, -1.056, 19.153], ["Si", 3.466, -2.331, 20.843], ["Si", 0.915, -0.494, 20.869], ["Ni", 2.578, 1.044, 20.817], ["Ni", 0.036, -3.843, 20.853], ["Si", 4.176, 0.448, 22.447], ["Si", 1.645, -3.273, 22.528], ["Ni", 5.055, -1.73, 22.598], ["Ni", 2.505, -1.089, 22.46], ["Si", 3.414, -2.363, 24.198], ["Si", 0.866, -0.467, 24.243], ["Ni", 2.671, 1.05, 24.087], ["Ni", 0.063, -3.912, 24.023], ["N", 2.487, 4.65, 24.652]]}, "run_times": ["r²SCAN relaxation of a bulk crystal, in VASP, 2 runs (8 atoms): 88 to 351 s each on 16 vCPUs (AMD EPYC).", "r²SCAN bands of a bulk crystal, in VASP (8 atoms): 718 s on 32 vCPUs (AMD EPYC).", "PBEsol relaxation of a bulk crystal, in VASP, which ended unfinished (8 atoms): 273 s on 16 vCPUs (AMD EPYC).", "PBEsol relaxation of a bulk crystal, in VASP (8 atoms): 122 s on 16 vCPUs (AMD EPYC).", "PBEsol bands of a bulk crystal, in VASP (8 atoms): 364 s on 32 vCPUs (AMD EPYC).", "RPBE relaxation of a bulk crystal, in VASP, which ended unfinished (8 atoms): 314 s on 16 vCPUs (AMD EPYC).", "RPBE relaxation of a bulk crystal, in VASP (8 atoms): 87 s on 16 vCPUs (AMD EPYC).", "RPBE bands of a bulk crystal, in VASP (8 atoms): 421 s on 32 vCPUs (AMD EPYC).", "PBEsol relaxation of a film, in VASP, 9 runs (44 to 45 atoms): 1,108 to 14,386 s each on 32 vCPUs (AMD EPYC, Intel Xeon).", "r²SCAN relaxation of a film, in VASP, 2 runs (44 to 45 atoms): 1,461 to 8,025 s each on 32 vCPUs (AMD EPYC, Intel Xeon).", "r²SCAN single point of a film, in VASP, 5 runs (44 to 45 atoms): 1,437 to 8,685 s each on 32 vCPUs (AMD EPYC, Intel Xeon).", "r²SCAN bands of a film, in VASP, 2 runs (44 to 45 atoms): 4,770 to 13,576 s each on 32 vCPUs (AMD EPYC).", "r²SCAN single point of a bulk crystal, in VASP (8 atoms): 231 s on 16 vCPUs (AMD EPYC).", "PBEsol bands of a film, in VASP, 2 runs (44 to 45 atoms): 2,413 to 10,351 s each on 32 vCPUs (Intel Xeon).", "PBEsol single point of a bulk crystal, in VASP (8 atoms): 307 s on 16 vCPUs (AMD EPYC).", "RPBE bands of a film, in VASP, 2 runs (44 to 45 atoms): 2,419 to 6,615 s each on 32 vCPUs (AMD EPYC, Intel Xeon).", "RPBE single point of a bulk crystal, in VASP (8 atoms): 152 s on 16 vCPUs (AMD EPYC).", "PBEsol relaxation of a film, in VASP, which ended unfinished, 2 runs (45 atoms): 7,510 to 8,213 s each on 32 vCPUs (AMD EPYC).", "r²SCAN relaxation of a molecule, in VASP, 2 runs (2 atoms): 21 to 35 s each on 16 vCPUs (AMD EPYC).", "r²SCAN single point of a molecule, in VASP (2 atoms): 20 s on 16 vCPUs (AMD EPYC).", "PBEsol single point of a film, in VASP (44 atoms): 927 s on 32 vCPUs (Intel Xeon).", "PBEsol relaxation of a molecule, in VASP, 2 runs (2 atoms): 8 to 25 s each on 16 vCPUs (AMD EPYC, Intel Xeon).", "PBEsol single point of a molecule, in VASP (2 atoms): 11 s on 16 vCPUs (AMD EPYC).", "RPBE single point of a film, in VASP (44 atoms): 2,502 s on 32 vCPUs (AMD EPYC).", "RPBE relaxation of a molecule, in VASP, 2 runs (2 atoms): 7 to 18 s each on 16 vCPUs (AMD EPYC, Intel Xeon).", "RPBE single point of a molecule, in VASP (2 atoms): 19 s on 16 vCPUs (AMD EPYC)."]}